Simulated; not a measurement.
{"formula": "RbLuSe2", "space_group": "R-3m", "property": "refractive index and optical absorption", "method": {"name": "r²SCAN+rVV10 by independent particles, moved to HSE06's gap, without excitons, local fields, phonons or spin–orbit coupling", "program": "dft", "known_error": "In our tests on 54 crystals with direct gaps over 1.2 eV, it missed the refractive index measured below the gap by 3% on average, while Abbe numbers were about a quarter too high, and absorption near the edge was often only half the measured."}, "notes": ["The onsets share the error of HSE06's gap. In our tests on 150 semiconductors to which it gave 1 to 4 eV, HSE06 missed the measured gap by 0.3 eV on average, and was up to about 1 eV too narrow in ionic ones.", "The remaining notes are on the crystal's structure and ground state.", "The gap in r²SCAN+rVV10 is typically 20 to 30% too narrow, by our tests."], "caution": "Some of these results are doubtful; see the notes after them.", "values": {"refractive_index_at_long_wavelengths": 2.29, "electronic_permittivity": 5.22, "refractive_index_at_589_nm": 2.42, "refractive_index_at_589_nm_by_polarisation": {"across c": 2.46, "along c": 2.33}, "birefringence_at_long_wavelengths": 0.096, "birefringence_at_589_nm": 0.131, "abbe_number": 12, "onset_of_direct_absorption_at_1_per_μm_eV": 3.66, "onset_above_band_gap_eV": 0.89, "onset_of_direct_absorption_at_10_per_μm_eV": 3.73, "direct_absorption_at_589_nm_per_μm": 0, "efficiency_of_an_ideal_solar_cell_0.5_μm_thick_by_direct_absorption_percent": 0.5}, "structure": {"cell": {"a": 4.113, "c": 23.645}, "sites": [["Rb", "3a", 0, 0, 0], ["Lu", "3b", 0, 0, 0.5], ["Se", "6c", 0, 0, 0.2314]], "relaxed_in": "r²SCAN+rVV10", "starting_structure": "a measured one from the Crystallography Open Database"}, "ground_state": {"method": "r²SCAN+rVV10", "program": "dft", "energy_above_hull_meV_per_atom": 0, "magnetic_order": "none"}, "notes_on_the_results": {"notes": ["Every transition is moved up by 0.48 eV, which makes the least direct gap 3.60 eV, as in HSE06. The band gap in HSE06 is 2.77 eV, and without phonons nothing is absorbed between the two.", "The transition across r²SCAN+rVV10's least direct gap, at Γ, is allowed: its Kane energy 2|p|²/m is 1.37 eV, as a mean over polarisations (2.1 across c and 0.00 along c). That is summed over the 2 transitions within about 0.03 eV of the lowest.", "Up to 11 eV, the mean ε₂, smoothed, has peaks of 10 at 4.3 eV, 7.5 at 6.7 eV and 3.7 at 9.8 eV.", "Sunlight (AM1.5G) offers 3.4 mA/cm² above the band gap of 2.77 eV, of which a film 500 nm thick on a mirror, with no reflection at its front, absorbs 0.2 by direct transitions. With only the radiative loss of a perfect absorber with that gap, a film's efficiency would be 0.5%. With so indirect a gap a real film also absorbs with a phonon's help, as silicon does, and could be far more efficient.", "Spin–orbit coupling, which is left out, narrows the least direct gap by 0.18 eV, and may move the onsets by as much."]}, "run_times": {"this_property": ["HSE06 single point with band energies (4 atoms, 100 k-points, bands at 3 k-points): 11 s on 16 vCPUs (AMD EPYC).", "r²SCAN+rVV10 single point with independent-particle optics, 2 runs (4 atoms, 196 k-points): 13 s (1 k-point for the optics, 15 empty bands) and 2.7 min (27 empty bands) on 4 vCPUs (AMD EPYC).", "Together these used 15 vCPU-minutes."]}}